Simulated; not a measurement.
{"material": "amorphous Si₉₄Zr₆ oxynitride with 28% N", "nominal_atomic_percent": {"N": 17.83, "O": 45.86, "Si": 34.13, "Zr": 2.18}, "how_its_cells_were_made": "The learned potential PET-MAD-S 1.6 cooled 6 melts of about 101 atoms (starting temperature 3700 to 4300 K) at 82 to 95 K/ps, with its pressure corrected to DFT's, to 45% of their starting temperature, and then to 300 K in a few ps. VASP, in r²SCAN+rVV10 without spin, then relaxed each glass's atoms and volume at 0 K. Springs kept the hot anions from pairing. So fast a quench leaves more disorder than a real glass has, and the composition may really crystallise or unmix.", "cells": 6, "density": {"method": "The volume that VASP's r²SCAN+rVV10 gave after the learned potential's quench.", "known_error": "It was 4% from the measured density (root mean square) in 45 oxide glasses and dense films.", "g_per_cm3": 2.69}, "thermal_conductivity": {"method": "Calculated by the harmonic theory of Allen and Feldman, in r²SCAN+rVV10 without spin, by our plane-wave PAW DFT code. That relaxed each cell's atoms again at its volume, to 0.003 eV/Å, and found its force constants by perturbation theory, at 500 eV and Γ. They were interpolated to 4×4×4 wavevectors, with the long-ranged forces of the Born charges. A mode's diffusivity sums its couplings to the others by the heat flux, and we gave that sum's delta function a Gaussian's standard deviation of 1.5 to 1.6 meV, which is four spacings of the lower half of the modes. The modes have Bose–Einstein statistics, and the structure is frozen at every temperature. Anharmonicity, the long free paths of sound waves, any electrons' heat and a film's interfaces are left out.", "known_error": "It usually reads low, and it failed its check on films. For about 55 bulk oxide glasses at room temperature, it gave a median 0.8 of the measured value, and 0.65 to 1.1 for eight in ten. About a quarter of those were measured as diffusivities, which we multiplied by our own heat capacities. For 19 oxide and nitride films the median was 0.8 too, but that range was 0.5 to 1.6, and it predicted the changes between one laboratory's films no better than assuming none. In–Zn and In–Ga–Zn oxides read 0.45 to 0.75, and no oxide of Hf or Zr could be checked. Other temperatures are nearly unchecked, and the cold values can be much lower still, as Si₃N₄'s was at 100 K.", "numerical_tests": "In tests on three to fourteen oxide cells each, other k-points, a higher cutoff or HSE06 moved the value at 300 K by under 2%. Twice the atoms moved Al₂O₃'s by 2%, and SiO₂'s by −1 ± 8%. VASP's force constants, with our own sum, agreed within 3% in two cells.", "at_300_k_w_per_m_k": 0.94, "its_standard_error_over_the_cells": 0.04, "by_cell_at_300_k_w_per_m_k": {"1": 1.0, "2": 0.925, "3": 0.908, "4": 0.851, "5": 0.864, "6": 1.09}, "thermal_diffusivity_at_300_k_mm2_per_s": 0.512, "by_temperature_w_per_m_k": {"100 K": 0.421, "150 K": 0.614, "200 K": 0.755, "250 K": 0.86, "300 K": 0.94, "400 K": 1.05, "500 K": 1.12, "600 K": 1.17}}, "minimum_thermal_conductivity": {"method": "Cahill and Pohl's formula, for comparison, with the speeds of sound from Voigt's averages of VASP's r²SCAN+rVV10 elastic constants. For those a learned potential proposed how the ions follow a strain.", "known_error": "For about 75 oxides and nitrides, the value at 300 K was a median 1.0 times the measured one, and 0.7 to 1.6 for eight in ten. Such cells' Young's moduli average about a fifth under the measured ones, so the speeds are probably a tenth low.", "longitudinal_and_transverse_speeds_km_per_s": [6.9, 4.04], "at_300_k_w_per_m_k": 1.2, "at_high_temperature_w_per_m_k": 1.5}, "thermodynamics": {"method": "Our harmonic sums over the same r²SCAN+rVV10 modes of our DFT code, at constant volume.", "known_error": "They weren't checked against measurements. They leave out anharmonicity, expansion, the glass transition and the configurational entropy.", "heat_capacity_j_per_g_k": {"100 K": 0.218, "150 K": 0.36, "200 K": 0.485, "250 K": 0.592, "300 K": 0.682, "400 K": 0.819, "500 K": 0.912, "600 K": 0.974}, "vibrational_entropy_at_300_k_j_per_k_and_mole_of_atoms": 12.8, "zero_point_energy_mev_per_atom": 105.0}, "vibrations": {"method": "Our sums over the same harmonic r²SCAN+rVV10 modes and Allen–Feldman diffusivities of our DFT code, with the cells pooled. A participation ratio is 1 where all atoms share a mode's energy equally.", "known_error": "They weren't checked against measurements. In four cells of various glasses, VASP's wavenumbers agreed within about 5 cm⁻¹ (root mean square). So small a cell describes the lowest band poorly, and overstates a localised mode's participation ratio.", "columns": ["per cent of the modes", "their mean diffusivity in mm²/s", "per cent of the conductivity at 300 K", "their mean participation ratio at Γ", "per cent of the infrared intensity at Γ, by the Born charges of every cell"], "by_wavenumber_per_cm": {"0 to 100": [3.8, 1.051, 13.3, 0.35, 0.1], "100 to 200": [10.8, 0.749, 25.8, 0.44, 0.4], "200 to 300": [12.0, 0.584, 20.9, 0.47, 1.2], "300 to 400": [13.2, 0.477, 16.7, 0.48, 4.3], "400 to 500": [11.5, 0.385, 10.2, 0.46, 7.9], "500 to 600": [6.9, 0.304, 4.1, 0.39, 4.0], "600 to 700": [5.9, 0.302, 2.8, 0.33, 4.2], "700 to 800": [7.6, 0.258, 2.5, 0.31, 7.9], "800 to 900": [7.3, 0.184, 1.3, 0.23, 16.8], "900 to 1000": [6.7, 0.174, 0.9, 0.17, 22.2], "1000 to 1100": [7.2, 0.236, 1.0, 0.2, 19.2], "1100 to 1200": [5.1, 0.26, 0.6, 0.16, 8.9], "1200 to 1300": [1.7, 0.159, 0.1, 0.06, 2.3], "1300 to 1400": [0.2, 0.128, 0.0, 0.02, 0.7]}}, "dielectric_response": {"method": "Perturbation theory in r²SCAN+rVV10 by our DFT code, on a shifted 2×2×2 mesh, with the ions' part from the harmonic modes at Γ. One soft mode can dominate that part in a cell, so these are medians over every cell.", "known_error": "These weren't themselves checked against measurements. In 356 oxide cells both constants were a median 2% above those of a method in VASP, whose static constant erred by about 25% against measured oxides. That one was 1.6 to 1.8 times too high for five of nine films with much La or Zr, and only 0.4 to 0.6 of the four highest measured constants, those of Nb₂O₅, SrTa₂O₆, LaLuO₃ and a bismuth borate.", "electronic_dielectric_constant": 2.78, "static_dielectric_constant": 5.52, "mean_born_charges_e": {"N": -2.1, "O": -1.78, "Si": 3.22, "Zr": 4.27}}, "run_times": ["r²SCAN+rVV10 relaxation, perturbation theory with a field and Allen–Feldman sums in our DFT code, 6 runs (99 to 102 atoms): 376 to 598 s each on 16 vCPUs (AMD EPYC)."]}